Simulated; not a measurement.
{"formula": "Ca2Ru2C3", "space_group": "P2_1/c", "property": "orbital make-up of the electronic states", "method": {"name": "r²SCAN, with Löwdin's projections of the states", "program": "our DFT code", "known_error": "In our tests on 61 crystals, our DFT code and VASP agreed within 0.05 eV on a centre and 1 point on a share nine times in ten, but another choice of orbitals often changes a share by 10 to 60% of itself, and typically moves a centre by 0.1 eV, or by 0.3 for an early metal's d and 0.7 for a metal's p."}, "notes": ["Our DFT code projects the states on free atoms' orbitals, made orthogonal by Löwdin's method, and our own script averages over energy, so counts and shares are approximate.", "A shell's centre is the mean energy of the middle 80% of its filled states, over all its element's atoms, and its marks are the means around their 10% and 90% points. Its count includes its share of the bonds, so a formally empty shell has one too.", "Energies are from the Fermi level, and states are counted down to −12 eV, or −17 for C 2p. A shell may have gaps between its marks, so its centre is a mean and needn't be a level. Weight in a distant band can pull a mark far out, and the centre too.", "Densities of states are of both spins, and are converged to about 5%, except beside narrow peaks and in dips. Those at the Fermi level are averaged over about 0.1 eV, so beside a steep edge they take in its tail.", "The rest of the states lies in shells that aren't named, such as most elements' outer s, or in no orbital, as between the atoms. Most metals' empty p shells aren't projected on, so their neighbours' counts and shares take in part of that weight.", "The empty d shell of Ca is projected on for the shares, and not for the counts.", "The d shell of Ca is wide enough to take in part of the neighbours' states, so its weight at the Fermi level can be too high."], "structure": {"cell": {"a": 5.801, "b": 5.902, "c": 6.724, "beta": 119.57}, "sites": [["Ca", "4e", 0.1836, 0.112, 0.4212], ["Ru", "4e", 0.335, 0.5962, 0.5651], ["C", "2a", 0, 0, 0], ["C", "4e", 0.3876, 0.6685, 0.2968]], "relaxed_in": "r²SCAN", "starting_structure": "a calculated one from the Alexandria database"}, "values": {"filled_shells": {"Ru 4d": {"electrons_per_atom": 7.0, "centre_eV": -4.11, "lower_mark_eV": -7.5, "upper_mark_eV": -1.4}, "C 2p": {"electrons_per_atom": 3.4, "centre_eV": -4.32, "lower_mark_eV": -6.1, "upper_mark_eV": -1.4}}, "states_at_the_fermi_level_per_eV_per_atom": 0.31, "mean_states_per_eV_per_atom_in_ranges_from_the_fermi_level": {"−1.5 to 0 eV": 0.28, "−0.3 to 0 eV": 0.34, "0 to 0.3 eV": 0.31, "0 to 1.5 eV": 0.39}, "shares_at_the_fermi_level_percent": {"Ru 4d": 38, "C 2p": 29, "Ca 3d": 25, "the rest": 9}, "states_at_the_fermi_level_per_eV_per_atom_of_its_element": {"Ca 3d": 0.27, "Ru 4d": 0.41, "C 2p": 0.2}}, "ground_state": {"method": "r²SCAN", "program": "our DFT code", "energy_above_hull_meV_per_atom": 105, "magnetic_order": "none"}, "notes_on_the_results": {"notes": ["Within 1.5 eV of the Fermi level the density of states, per eV and atom and averaged over about 0.1 eV, is highest (0.55) at the lower end of that range. Within 1.5 eV of the Fermi level it is lowest (0.17) at −0.90 eV."]}, "run_times": {"this_property": ["Our DFT code, r²SCAN single point with density of states, 2 runs (14 atoms, 252 k-points, 1,452-point k-mesh for the density of states): 43 to 49 s each on 16 vCPUs.", "Of these, the runs added for the analysis of the shells (methods run: r²SCAN) used 13 vCPU-minutes.", "Of these, the runs added for the analysis of the Fermi level (methods run: r²SCAN) used 11 vCPU-minutes.", "A calculation may also rest on runs that weren't added for it."]}}